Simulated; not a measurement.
{"formula": "NdNi2As2", "space_group": "I4/mmm", "property": "Bader charges", "method": {"name": "r²SCAN, with Bader's analysis of the density", "program": "our DFT code", "known_error": "In our tests on ten compounds of lanthanides with 4f in the core, our DFT code's charge on the lanthanide was 0.03 to 0.08 e higher than VASP's, and no other element's differed by more."}, "notes": ["A Bader charge is not an oxidation state: in a salt it's usually smaller, and in an alloy it also counts how the atoms share the space.", "Our own script averages the atoms' charges, and gives any maximum of the density on a bond between two like atoms of a non-metal or metalloid to those atoms.", "Electrons between the atoms, as in an electride, count as an atom's unless the density has a maximum there.", "The remaining notes are on the crystal's structure and ground state.", "A real form can lie above another if it is made at high pressure or temperature. DFT can also misrank two forms, as r²SCAN puts rutile above anatase, and hcp Co above bcc.", "Nd is calculated as trivalent, with its 4f electrons held in the core, so their moment and levels are left out. Its PAW file is pslibrary's, regenerated with an added f projector that was set by agreement with VASP."], "caution": "The crystal's structure or ground state is in some doubt; see the notes after the results.", "structure": {"cell": {"a": 4.082, "c": 9.983}, "sites": [["Nd", "2a", 0, 0, 0], ["Ni", "4d", 0, 0.5, 0.25], ["As", "4e", 0, 0, 0.3663]], "relaxed_in": "r²SCAN", "starting_structure": "a calculated one from the Materials Project"}, "values": {"mean_charges_e": {"Nd": 1.57, "Ni": -0.09, "As": -0.7}, "mean_basin_volumes_Å3": {"Nd": 19.1, "Ni": 12.7, "As": 19.3}}, "ground_state": {"method": "r²SCAN", "program": "our DFT code", "energy_above_hull_meV_per_atom": 23, "magnetic_order_without_4f_moments": "none"}, "notes_on_the_results": {"notes": ["The remaining notes are on the crystal's structure and ground state.", "The crystal lies 23 meV per atom above another structure of this formula, a measured one (COD 1540174) in space group P4/nmm."]}, "run_times": {"this_property": ["Our DFT code, r²SCAN single point with Bader charges (5 atoms, 1,125 k-points): 17 s on 4 vCPUs (AMD EPYC)."]}}